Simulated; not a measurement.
{"formula": "Sr3In2Si4", "space_group": "C2/m", "property": "relaxed structure and formation energy", "method": {"name": "r²SCAN", "program": "dft", "known_error": "On alloys and other crystals with few anions or none in our tests, it missed measured formation enthalpies by 0.05 eV per atom and volumes by 1.5% on average. Its competing phases and elements may have used any of our builds. Put on one zero, their energies agreed within 0.13 meV per atom in nine of ten, but about one magnetic run in fifty ended in another state."}, "notes": ["The hull is built from a list of measured and predicted phases of these elements, in the same method. Most of those were relaxed by a learned potential and then loosely by DFT, which in a few left the potential's cell as it was.", "The states at the Fermi level are averaged over about 0.1 eV.", "A label such as Sr1 counts that element's sites, in the structure's order.", "The formation energy is relative to fcc Sr (ferromagnetic in r²SCAN, unlike the real metal; the moments lower that metal by about 8 meV per Sr atom), tetragonal In and diamond Si.", "Our list of phases has no other structure of this formula, so none was compared."], "values": {"formation_energy_eV_per_atom": -0.38, "energy_above_hull_meV_per_atom": 110, "cohesive_energy_eV_per_atom": 3.59, "band_gap_eV": 0.0, "states_at_fermi_level_per_eV_per_atom": 0.14, "unenhanced_sommerfeld_coefficient_mJ_per_K2_per_mol_of_atoms": 0.34, "density_g_per_cm3": 4.34, "volume_Å3_per_atom": 25.74, "magnetic_order": "none", "dimensions_of_bonding": 3, "is_polar": false, "nearest_neighbours_Å": {"Si–Si": 2.51, "In–Si": 2.63, "Sr–Si": 3.06}, "neighbours": {"Sr1": "8 Si (2 at 3.36, 4 at 3.40 and 2 at 3.79 Å), 4 In at 3.84 Å and 6 Sr (4 at 4.14 and 2 at 4.23 Å)", "Sr2": "7 Si at 3.06 to 3.45 Å, 2 In at 3.35 Å and 1 Sr at 3.49 Å [1 more Si at 4.13 Å]", "In": "4 Si (2 at 2.63, 1 at 2.75 and 1 at 2.88 Å), 6 Sr (2 at 3.35 and 4 at 3.82 to 3.84 Å) and 2 In at 3.54 Å", "Si1": "3 In (2 at 2.63 and 1 at 2.88 Å) and 5 Sr (2 at 3.22, 1 at 3.36 and 2 at 3.39 Å)", "Si2": "2 Si at 2.51 Å, 1 In at 2.75 Å and 6 Sr at 3.06 to 3.79 Å"}, "lowest_mixture_of_other_formulas": [{"formula": "SrSi2", "space_group": "P4_132", "share_of_atoms": 0.667, "formation_energy_eV_per_atom": -0.424, "structure_is_from": "the Materials Project"}, {"formula": "SrIn2", "space_group": "P6_3/mmc", "share_of_atoms": 0.333, "formation_energy_eV_per_atom": -0.621, "structure_is_from": "the Materials Project"}], "energy_above_that_mixture_meV_per_atom": 110}, "structure": {"cell": {"a": 12.82, "b": 4.234, "c": 9.133, "beta": 110.84}, "sites": [["Sr", "2a", 0, 0, 0], ["Sr", "4i", 0.3966, 0, 0.3142], ["In", "4i", 0.3007, 0, 0.6657], ["Si", "4i", 0.0988, 0, 0.3932], ["Si", "4i", 0.2838, 0, 0.9574]], "relaxed_in": "r²SCAN", "before_relaxation": {"source": "a guess, made by putting other elements into a known structure and scaling its cell", "space_group": "C2/m", "cell": {"a": 12.876, "b": 4.23, "c": 8.98, "beta": 110.43}, "sites": [["Sr", "2a", 0, 0, 0], ["Sr", "4i", 0.3947, 0, 0.3136], ["In", "4i", 0.2948, 0, 0.6489], ["Si", "4i", 0.108, 0, 0.3916], ["Si", "4i", 0.2881, 0, 0.944]]}}, "notes_on_the_results": {"notes": ["DFT reaches this structure both by itself and after a learned potential has taken the relaxation's first steps. No distortion of lower symmetry was looked for, except any that an order of spins or orbitals brings, so the crystal may be unstable against one.", "No moments survive from a start with parallel spins.", "It has no gap, as the valence and conduction bands overlap, by at least 0.39 eV."]}, "run_times": {"relaxation_and_ground_state": ["The learned potential PET-MAD, first guess at the structure, which DFT may not use (9 atoms): 14 s on 4 vCPUs (AMD EPYC).", "r²SCAN single point, 3 runs (9 atoms): from 9 s to 11 s (both of those: 36 k-points, spin-polarised) on 4 vCPUs (AMD EPYC), summing to 30 s.", "r²SCAN single point, 2 runs (9 atoms): 7 s (144 k-points, spin-polarised, light settings) and 9 s (400 k-points) on 16 vCPUs.", "r²SCAN relaxation, 2 runs (9 atoms): 9 s (81 k-points, 5 steps) and 10 s (180 k-points, 7 steps) on 16 vCPUs (AMD EPYC).", "r²SCAN relaxation (9 atoms, 36 k-points, 6 steps): 12 s on 4 vCPUs (AMD EPYC).", "r²SCAN single point with band energies, 3 runs (9 atoms, 225 k-points): from 6 s (bands at 56 k-points) to 8 s (bands at 282 k-points) on 16 vCPUs, summing to 21 s.", "Together these used 19 vCPU-minutes."]}}